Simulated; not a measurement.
{"formula": "Na2Al(CO3)(PO4)", "space_group": "P2_1/m", "property": "Bader charges", "method": {"name": "r²SCAN, with Bader's analysis of the density", "program": "our DFT code", "known_error": "In our tests on over 100 crystals, our DFT code's and VASP's mean charges of an element differed by 0.01 e in the median, and by about 0.3 e at most, in perchlorates, where our DFT code's match a calculation with all the electrons."}, "notes": ["Sites are numbered by element in the order of the structure's list, and are given only where an element's atoms differ by 0.05 e or more.", "A Bader charge is not an oxidation state: in a salt it's usually smaller, and in an alloy it also counts how the atoms share the space.", "Our own script averages the atoms' charges, and gives any maximum of the density on a bond between two like atoms of a non-metal or metalloid to those atoms.", "The remaining notes are on the crystal's structure and ground state.", "The gap in r²SCAN is typically 20 to 30% too narrow, by our tests."], "values": {"mean_charges_e": {"Na": 0.9, "Al": 2.61, "C": 2.38, "P": 3.9, "O": -1.53}, "charges_of_unlike_sites_e": {"O1": -1.38, "O2": -1.35, "O3": -1.65, "O4": -1.39, "O5": -1.64, "O6": -1.63}, "mean_basin_volumes_Å3": {"Na": 8.6, "Al": 3.2, "C": 3.4, "P": 2.7, "O": 16.1}}, "structure": {"cell": {"a": 5.118, "b": 6.324, "c": 8.819, "beta": 91.93}, "sites": [["Na", "4f", 0.231, 0.0074, 0.2755], ["Al", "2e", 0.2161, 0.25, 0.8525], ["C", "2e", 0.2843, 0.25, 0.5881], ["P", "2e", 0.7232, 0.25, 0.0689], ["O", "2e", 0.0532, 0.25, 0.6444], ["O", "2e", 0.3307, 0.25, 0.4508], ["O", "2e", 0.4251, 0.25, 0.0283], ["O", "2e", 0.4679, 0.25, 0.6962], ["O", "2e", 0.8769, 0.25, 0.9216], ["O", "4f", 0.2067, 0.5528, 0.838]], "relaxed_in": "r²SCAN", "starting_structure": "a calculated one from the Materials Project"}, "ground_state": {"method": "r²SCAN", "program": "our DFT code", "energy_above_hull_meV_per_atom": 8, "magnetic_order": "none"}, "notes_on_the_results": {"notes": ["The basins leave out 2% of the cell, where the density is under 0.001 electrons per bohr³."]}, "run_times": {"this_property": ["Our DFT code, r²SCAN single point with Bader charges (24 atoms, 144 k-points): 20 s on 16 vCPUs (Intel Xeon)."]}}